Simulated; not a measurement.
{"material": "Im-3m Cr(100) on R-3m Ba₂NF(10-14)", "family": "metals on semiconductors and insulators", "design": {"substrate": "Ba2NF", "film": "Cr", "fit": 1}, "method": "One abrupt interface between two stoichiometric slabs in vacuum, at 0 K, with the film strained to the substrate. Indices are on the axes of each space group's standard setting. Each crystal was relaxed beforehand in r²SCAN+rVV10 in VASP. The learned potential PET-MAD ranked its faces and endings, and with D3 chose the arrangement, and but for magnetic metals and some other magnets set the film's thinning and inner displacements and each slab's far face, which DFT holds as they are. r²SCAN+rVV10 in our DFT code (PAW, 480 eV, dipole correction) relaxed up to 6 Å on each side of the interface, and the same atoms of each slab alone, for up to three pairs of endings. The values are those of the pair with the highest work of separation less the cost of its two cuts, which is the potential's less what the bare slabs gain in DFT. Band edges are those of the unstrained bulk crystals in HSE06, plus any spin–orbit shift from r²SCAN in VASP, lined up by the atoms' potentials in each slab's middle, and followed to the interface along any field there.", "check_against_measurements": {"summary": "The barriers were compared with published measurements on 249 pairs, whatever face was measured and with a pair's two barriers related by its measured gap, and were 0.45 eV off for electrons and 0.53 for holes (root mean square), with the largest misses on wide gaps. Their differences between two substrates under one metal beat predicting none, though for electrons only narrowly without the gaps of over 5 eV, but those between two metals on one substrate didn't: they were 0.44 eV off against 0.38, though 70% of those measured at 0.2 eV or more had the right sign. The works were compared with those of 62 pairs, mostly from liquid drops on ceramics or glass and then raised by 28% (the median by which the solid metals' calculated surface energies exceed their liquids' measured surface tensions), and were 0.76 J/m² too high on average, most of all on nitrides, SiC and diamond, and their differences were worse than predicting none (1.04 against 0.54 J/m²). The dipole is unchecked. Where two metals' barriers were calculated to differ by 0.65 eV or more, the measured difference was typically a third of that, so a ranking of metals is the calculation's, and may not hold in real contacts. The 25 electron barriers that were calculated at 0.6 eV or less, with 1.5 eV or more for holes, were 0.5 eV too low on average. About a fifth of the library was added after this comparison: most of its magnets, ordered alloys and semimetals, every crystal of over 24 atoms, and those with Pr, Nd or a noble gas. Eleven electron barriers with those metals, seven of them Cr's, were then 0.77 eV off, or 0.43 without Cr on BN, which was 2.2 eV too low. Three more were stopped unfinished.", "properties": {"electron barrier": {"bar": "missed, with an error in a change of substrate of 0.63 eV, against a bar of 0.40 and 1.31 for predicting no change", "least_change_taken_as_resolved": "0.65 eV"}, "hole barrier": {"bar": "missed, with an error in a change of substrate of 0.80 eV, against a bar of 0.40 and 1.71 for predicting no change", "least_change_taken_as_resolved": "0.8 eV"}}, "failed": {"a barrier's change between two metals on one substrate": "an error of 0.44 eV, against a bar of 0.40 and 0.38 for predicting no change", "work of separation": "an error in a change of 1.04 J/m², against a bar of 0.45 and 0.54 for predicting no change"}}, "known_limit": "Against measurements of liquid metals on crystals with a gap, this method's works of separation did worse than predicting no change. They are those of ideal, clean faces, and can be many times the measured ones, above all on diamond, SiC and nitrides. Our DFT code often warns that a k-mesh, which is shifted off Γ, lacks the crystal's symmetry. For 107 bulk crystals with that warning, the HSE06 gaps were within 0.1 eV of VASP's. Its effect on the slabs is untested.", "warnings": ["r²SCAN makes chromium's moments several times too large, and its real order is a spin-density wave, so these values needn't be real chromium's.", "Chromium's calculated lattice constant is 2.3% over the measured one, so the strains aren't real chromium's.", "Nothing tests how far the two crystals would react in time, or whether this interface could be grown. Other faces, endings or oxygen contents can give very different values."], "caution": "Some of these results are doubtful; see the notes after them.", "substrate": {"formula": "Ba2NF", "space_group": "R-3m", "lattice_lengths_A": [3.977, 3.977, 19.709], "face": "(10-14)", "cells_in_the_ending": 1, "outer_planes_before_relaxing": "Ba₂NF, Ba₂NF at 2.9 Å", "on_the_relaxed_bare_face": "each element's outermost atom lies at a depth of 0.0 Å for Ba, 0.2 Å for F and 0.3 Å for N", "hse06_gap_eV": 1.84, "r2scan_rvv10_gap_without_spin_orbit_coupling_eV": 1.1, "spin_orbit_coupling_included": true, "bare_ionisation_energy_eV": 2.83, "bare_electron_affinity_eV": 0.99}, "film": {"formula": "Cr", "space_group": "Im-3m", "lattice_lengths_A": [2.951, 2.951, 2.951], "face": "(100)", "cells_in_the_ending": 1, "outer_planes_before_relaxing": "Cr, Cr at 1.5 Å, Cr at 3.0 Å", "space_group_note": "The group is that without the spins. The cell was relaxed in a magnetic order of lower symmetry.", "note": "The lattice lengths are the unstrained crystal's, and the bare levels the strained film's.", "bare_work_function_eV": 3.81}, "fit": "4 cells of Cr(100) on 1 of Ba₂NF(10-14), with [011] along [1-210], in 31.9 Å² and 64 atoms; the film is strained by −4.0% and −4.7% in the plane and +4.8% along its normal", "values": {"electron_barrier_eV": 0.03, "hole_barrier_eV": 1.81, "work_of_separation_J_per_m2": 1.15, "shortest_distance_across_A": 1.82, "interface_dipole_eV": 2.79}, "standard_errors": {"electron_barrier_eV": 0.2, "hole_barrier_eV": 0.2, "interface_dipole_eV": 0.2}, "definitions": {"electron_barrier_eV": "The substrate's conduction edge less the Fermi level.", "hole_barrier_eV": "The Fermi level less the substrate's valence edge.", "work_of_separation_J_per_m2": "The energy to part the interface into two relaxed slabs, with the film still strained.", "shortest_distance_across_A": "The shortest distance between an atom of the substrate and one of the film.", "interface_dipole_eV": "How far joining raises the film's levels against the substrate's, from where a common vacuum level puts them.", "standard_errors": "Rough allowances for tied endings, a field in a slab, charge in r²SCAN's bands or a semimetal's gap on the k-mesh. They aren't statistical, and leave out the method's own error."}, "search": ["the learned potential PET-MAD, with D3's dispersion, relaxed 32 placings, and has a work of separation of 1.28 J/m² for this one", "Ba₂NF ends, before relaxing and in one cell of its face, in Ba₂NF, Ba₂NF at 2.9 Å", "Cr ends, before relaxing and in one cell of its face, in Cr, Cr at 1.5 Å, Cr at 3.0 Å", "the potential has no spin, and was given V in place of Cr", "in the search, magnetic Cr kept its bulk's structure throughout"], "other_endings": [], "bonding": "shortest distance across 1.82 Å (Cr–N, the film's atom first); contacts within 1.17 times their covalent radii and 0.7 Å of both atoms' shortest: Cr–N 3.1 per nm² at 1.82 Å, Cr–Ba 6.3 per nm² at 2.98–3.06 Å", "magnetism": ["bulk Cr is antiferromagnetic, with 2.7 µB on Cr, which came lowest from 3 collinear starts in VASP's r²SCAN before it was relaxed, by 293 meV for each magnetic atom; longer and non-collinear orders weren't tried, and the real crystal's may differ", "in our DFT code's spheres, which differ from VASP's, its magnetic atoms nearest the interface have 2.2 to 3.1 µB on Cr, against 3.2 µB on Cr at the bare face; inside the slab they have 2.3 µB on Cr", "Cr's cells are counted as magnetic ones, and its slab's moments needn't cancel", "with spins started as in the bulk, the joined cell has −0.2 µB, and its parts 0.0"], "moments_of_the_structures_atoms_bohr_magnetons": [0.0, -0.0, 0.0, 0.0, 0.0, 0.0, 0.0, 0.0, 0.0, 0.0, 0.0, 0.0, 0.0, -0.0, 0.0, 0.0, 0.0, 0.0, 0.0, 0.0, 0.0, -0.0, 0.0, 0.0, 0.0, 0.01, 0.01, 0.01, 0.06, -0.15, 0.01, 0.07, -3.2, 2.53, -2.34, 2.28, -2.17, 2.23, -2.31, 2.17, -3.2, 2.53, -2.34, 2.28, -2.18, 2.25, -2.24, 3.13, -3.2, 2.53, -2.34, 2.29, -2.17, 2.27, -2.27, 2.82, -3.2, 2.53, -2.34, 2.29, -2.18, 2.27, -2.28, 2.81], "structure": {"cell_A": [[3.977, 0.0, 0.0], [0.0, 8.015, 0.0], [0.0, 0.0, 48.0]], "symbols": "Ba N F Ba Ba N F Ba Ba N F Ba Ba N F Ba Ba N F Ba Ba N F Ba Ba N F Ba Ba N F Ba Cr Cr Cr Cr Cr Cr Cr Cr Cr Cr Cr Cr Cr Cr Cr Cr Cr Cr Cr Cr Cr Cr Cr Cr Cr Cr Cr Cr Cr Cr Cr Cr", "substrate_atoms": 32, "positions_from_the_learned_potential_A": [[0.0, 0.51, 7.21], [1.99, 2.2, 7.56], [2.0, 6.34, 7.4], [3.97, 4.15, 7.44], [1.98, 2.36, 10.1], [3.98, 4.27, 10.12], [0.01, 0.23, 10.01], [1.99, 6.12, 10.23], [0.0, 4.28, 12.93], [1.99, 6.17, 13.01], [1.99, 2.16, 13.01], [3.98, 0.04, 13.09], [1.99, 6.25, 15.75], [3.98, 0.12, 15.83], [3.98, 4.13, 15.83], [1.99, 2.01, 15.91], [0.0, 0.21, 18.57], [1.99, 2.1, 18.65], [1.99, 6.1, 18.65], [3.98, 3.98, 18.73], [1.99, 2.18, 21.4], [3.98, 4.07, 21.48], [3.98, 0.06, 21.48], [1.99, 5.96, 21.56], [0.01, 4.14, 24.19], [1.99, 6.17, 24.48], [2.0, 1.99, 24.53], [0.0, 7.87, 24.34], [2.04, 5.92, 27.17], [0.04, 7.87, 28.14], [0.02, 3.74, 26.76], [1.95, 1.78, 27.29], [2.08, 7.9, 40.79], [0.09, 7.9, 39.24], [2.08, 7.9, 37.69], [0.09, 7.9, 36.15], [2.08, 7.9, 34.6], [0.09, 7.9, 33.06], [2.08, 7.9, 31.51], [0.09, 7.9, 29.97], [2.08, 3.9, 40.79], [0.09, 3.9, 39.24], [2.08, 3.9, 37.69], [0.09, 3.9, 36.15], [2.08, 3.9, 34.6], [0.09, 3.9, 33.06], [2.08, 3.9, 31.51], [0.09, 3.9, 29.97], [0.09, 1.89, 40.79], [2.08, 1.89, 39.24], [0.09, 1.89, 37.69], [2.08, 1.89, 36.15], [0.09, 1.89, 34.6], [2.08, 1.89, 33.06], [0.09, 1.89, 31.51], [2.08, 1.89, 29.97], [0.09, 5.9, 40.79], [2.08, 5.9, 39.24], [0.09, 5.9, 37.69], [2.08, 5.9, 36.15], [0.09, 5.9, 34.6], [2.08, 5.9, 33.06], [0.09, 5.9, 31.51], [2.08, 5.9, 29.97]], "relaxed_positions_A": [[0.0, 0.51, 7.21], [1.99, 2.2, 7.56], [2.0, 6.34, 7.4], [3.97, 4.15, 7.44], [1.98, 2.36, 10.1], [3.98, 4.27, 10.12], [0.01, 0.23, 10.01], [1.99, 6.12, 10.23], [0.0, 4.28, 12.93], [1.99, 6.17, 13.01], [1.99, 2.16, 13.01], [3.98, 0.04, 13.09], [1.99, 6.25, 15.75], [3.98, 0.12, 15.83], [3.98, 4.13, 15.83], [1.99, 2.01, 15.91], [0.0, 0.21, 18.57], [1.99, 2.1, 18.65], [1.99, 6.1, 18.65], [3.98, 3.98, 18.73], [1.99, 2.18, 21.4], [3.98, 4.07, 21.48], [3.98, 0.06, 21.48], [1.99, 5.96, 21.56], [0.0, 4.15, 24.19], [2.0, 6.17, 24.35], [2.0, 2.07, 24.39], [0.01, 7.91, 24.39], [2.0, 5.91, 27.18], [0.01, 7.93, 27.74], [0.01, 3.79, 26.77], [1.98, 1.84, 27.27], [2.02, 7.93, 40.75], [0.03, 7.93, 39.2], [2.02, 7.93, 37.65], [0.03, 7.93, 36.11], [2.02, 7.93, 34.62], [0.03, 7.93, 33.1], [2.02, 7.94, 31.58], [0.02, 7.92, 29.56], [2.02, 3.93, 40.75], [0.03, 3.93, 39.2], [2.02, 3.93, 37.65], [0.03, 3.93, 36.11], [2.02, 3.93, 34.62], [0.03, 3.93, 33.12], [2.02, 3.93, 31.62], [0.04, 3.94, 30.11], [0.03, 1.92, 40.75], [2.02, 1.92, 39.2], [0.03, 1.92, 37.65], [2.02, 1.92, 36.11], [0.03, 1.92, 34.62], [2.02, 1.92, 33.14], [0.03, 1.9, 31.6], [2.02, 1.9, 30.26], [0.03, 5.93, 40.75], [2.02, 5.93, 39.2], [0.03, 5.93, 37.65], [2.02, 5.93, 36.11], [0.03, 5.93, 34.62], [2.02, 5.94, 33.14], [0.03, 5.96, 31.6], [2.02, 5.98, 30.25]], "largest_force_eV_per_A": 0.066}, "notes_on_the_results": {"warnings": ["The Fermi level has reached r²SCAN's own conduction band, whose carriers hold it back, so the barriers are less sure. The edges are read just behind the relaxed atoms."]}, "run_times": ["structure search with the learned potential PET-MAD and D3 (64 atoms): 87 s on 16 vCPUs (AMD EPYC).", "r²SCAN+rVV10 potentials and edges of a bulk crystal in our DFT code (4 atoms): 5 s on 16 vCPUs (AMD EPYC).", "HSE06 band edges of a bulk crystal in our DFT code (4 atoms): 5 s on 16 vCPUs (AMD EPYC).", "r²SCAN+rVV10 relaxation of a slab in our DFT code, 3 runs (32 to 64 atoms): 51 to 1,180 s each on 16 vCPUs (Intel Xeon).", "r²SCAN+rVV10 single point of a slab in our DFT code, 3 runs (32 to 64 atoms): 61 to 446 s each on 16 vCPUs (Intel Xeon)."]}